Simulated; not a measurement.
{"formula": "NaCa2Si3O8(OH)", "space_group": "P-1", "property": "point defect", "of": {"defect": "N on O's site", "site": ["O", "2i", 0.2256, 0.5895, 0.6022]}, "method": {"name": "r²SCAN supercell at one k-point, searched from several starting structures in PBEsol, corrected for its size, and set against HSE06's band edges", "program": "VASP 6.6.1, with our DFT code for the band edges and the permittivity, our DFT code for the search for higher spins, and pydefect 0.10.1 for the correction", "known_error": "Twenty-four acceptors' levels were 0.26 eV from measured ones on average, and mostly too deep; formation energies were 0.5 eV off for Schottky and Frenkel pairs, nearly all in halides, and a like calculation of neutral oxygen vacancies was 0.8 eV off."}, "notes": ["The remaining notes are on the crystal's structure and ground state.", "The gap in r²SCAN is typically 20 to 30% too narrow, by our tests."], "structure": {"cell": {"a": 7.027, "b": 7.033, "c": 7.971, "alpha": 102.44, "beta": 95.27, "gamma": 90.71}, "sites": [["Na", "2i", 0.1579, 0.2444, 0.4459], ["Ca", "2i", 0.3572, 0.9049, 0.1441], ["Ca", "2i", 0.3588, 0.4159, 0.1528], ["H", "2i", 0.032, 0.1354, 0.1639], ["Si", "2i", 0.1536, 0.5466, 0.784], ["Si", "2i", 0.1637, 0.0989, 0.7797], ["Si", "2i", 0.3552, 0.7645, 0.5486], ["O", "2i", 0.0405, 0.9946, 0.1858], ["O", "2i", 0.0431, 0.3464, 0.1808], ["O", "2i", 0.1137, 0.3085, 0.7346], ["O", "2i", 0.2256, 0.5895, 0.6022], ["O", "2i", 0.2263, 0.9644, 0.5986], ["O", "2i", 0.3224, 0.6038, 0.9388], ["O", "2i", 0.3267, 0.1125, 0.936], ["O", "2i", 0.3746, 0.7132, 0.3458], ["O", "2i", 0.4461, 0.2028, 0.3296]], "relaxed_in": "r²SCAN", "starting_structure": "a measured one from the Crystallography Open Database"}, "values": {"host_band_gap_eV": 6.76, "stable_charges": [1, 0, -1], "transition_levels": [{"charges": "+1/0", "above_valence_band_eV": null, "below_conduction_band_eV": null}, {"charges": "0/-1", "above_valence_band_eV": 2.84, "below_conduction_band_eV": 3.92}], "formation_energy_with_fermi_level_at_valence_band_top_eV": {"+1": null, "0": 3.64, "-1": 6.48}, "formation_energy_with_fermi_level_in_mid_gap_eV": 3.1, "growth_for_these_energies": {"favours_the_defect": "most", "chemical_potentials_from_elements_at_0_K_eV": {"N": -1.03, "O": -2.4}, "in_equilibrium_with": ["H₂ gas at 1000 K and 1 bar", "N₂ gas at 1000 K and 1 bar", "solid CaSiO₃ from the Materials Project", "solid Na₂Si₂O₅ from the Materials Project"]}, "unpaired_electrons": {"+1": null, "0": 1, "-1": 0}, "capture_of_a_carrier": {"charge_before": 0, "captures": "electron", "zero_phonon_line_eV": 3.92, "relaxation_energy_eV": 1.43, "mean_phonon_energy_meV": 95, "huang_rhys_factor": null, "classical_barrier_to_nonradiative_capture_eV": null, "emission_peak_if_radiative_eV": 2.49, "emission_width_at_300_K_eV": 0.89}}, "ground_state": {"method": "r²SCAN", "program": "our DFT code", "energy_above_hull_meV_per_atom": 0, "magnetic_order": "none"}, "notes_on_the_results": {"notes": ["Charges from +1 to −1 were calculated, in a supercell of 96 atoms whose images lie 10.0 Å apart. There, at one mean-value k-point, away from Γ, VASP relaxed eleven defect structures with PBEsol, and then, with r²SCAN, the best at each charge that the defect held. A relaxation stops, often at its first step in the second functional, once it is predicted to gain under 4 meV more in the first or 8 meV in the second, and that gain is counted. One that runs out of steps may have up to 50 meV left. The size correction (after Kumagai and Oba) uses a static permittivity of 5.9 to 8.0 by axis. Of three sites it is on the one that is lowest at a charge of −1, by 0.11 and 1.15 eV in PBEsol. Its other charges were started only there, and on another site its levels may differ. Of the nine sites that O has, only three were calculated.", "Aligned by the mean electrostatic potential, HSE06's valence-band top lies 0.81 eV below r²SCAN's, and its conduction-band bottom 0.28 eV above r²SCAN's, whose gap is 5.66 eV with the supercell's settings. Unless it is said below, a deep level stays put while those edges move, so its depth changes by that edge's shift.", "At a charge of −1, it has 2 Si at 1.67 Å and 1 Na at 2.39 Å, where O had 2 Si at 1.67 Å and 1 Na at 2.50 Å. At a charge of 0, with one unpaired electron and 72% of the atoms' spin on one N, it has 2 Si at 1.73 Å and 1 Na at 2.48 Å, where O had 2 Si at 1.67 Å and 1 Na at 2.50 Å. At a charge of +1, with two unpaired electrons and 65% of the atoms' spin on one N, it has 2 Si at 1.79 Å, where O had 2 Si at 1.67 Å and 1 Na at 2.50 Å (of which 1 Na is now 2.82 Å away).", "Where a closed shell's last filled and first empty orbitals lay close in energy and were at least partly localised, our DFT code relaxed it in r²SCAN both without spin and as a triplet. For the charge of +1, where they lay 0.15 eV apart, the triplet was then relaxed in VASP too, and there it lies 0.72 eV lower than the closed shell, and so takes its place. No state with opposed spins and no net moment was sought.", "At a charge of 0 the defect can capture an electron from the conduction-band bottom, which frees 3.92 eV. The atoms then move, by 2.6 amu^½ Å in mass-weighted distance, and give 1.43 eV to phonons, so the emission peaks at 2.49 eV. Of that relaxation, 0.43 eV is the correction for the cell's size, mostly for the ions' polarisation beyond it. The motion and its forces are only those within the cell. By the forces that set off that motion, the phonons' mean energy is 95 meV. That makes the band 0.87 eV wide at half its height in the cold, and 0.89 eV at 300 K. The classical barrier to capture and the Huang–Rhys factor are too sensitive to the small forces that were left on the initial structure to be given. Any error in HSE06's gap passes into these energies. Stiff modes rule the phonons' mean energy, so a Huang–Rhys factor made from it would be a lower bound. In our tests in GaN, this method's emission peaks were 0.15 to 0.9 eV too low.", "H₂, N₂ and O₂ are taken as no richer than at 1000 K and 1 bar, and all else is at 0 K. With the Fermi level less than 0.28 eV below the conduction-band bottom its energy is below zero, so it would form until it had pushed the Fermi level back.", "By this method, the last hole at a charge of +1 is bound hardly more deeply, if at all, than one that traps itself in the perfect crystal, which gains 1.15 eV with its self-interaction avoided. So it may belong or pass to the host, and that charge may not be stable. Each charge's spin was chosen at a k-point that splits degenerate levels, and in PBEsol unless another came close there or a triplet was run as above, so a higher one may be the true one. Only the nearest neighbours are listed, so longer bonds may be left out. HSE06 often makes so wide a gap too narrow, by a few tenths of an eV or, in the widest, by over 2 eV, so levels may lie further from one edge or both than is given, and one just inside the true gap may be missed. The edges' error also passes into the formation energies of charged states, and of those with a shallow or localised carrier.", "With two or more holes, this defect may have a lower structure than the search found, since the atoms around it can then bond or move in more ways than were tried. So the values that this is likeliest to change aren't given, and the others are for the structures that were found."]}, "run_times": {"this_property": ["Our DFT code, r²SCAN single point (32 atoms, 24 k-points): 13 s on 4 vCPUs (Intel Xeon 6975P-C).", "Our DFT code, HSE06 single point with band energies (32 atoms, 18 k-points, bands at 3 k-points): 2.7 min on 16 vCPUs (AMD EPYC).", "Our DFT code, r²SCAN single point with band energies (32 atoms, 48 k-points, bands at 4 k-points): 10 s on 16 vCPUs (AMD EPYC).", "Our DFT code, r²SCAN DFPT Γ-point phonons, permittivity and Born charges with their ground state (32 atoms, 24 k-points, further k-points of its own for the field's response): 69 s on 16 vCPUs (AMD EPYC).", "pydefect, finite-size charge corrections, 14 runs: 2 to 4 s each on 4 vCPUs (AMD EPYC), summing to 37 s.", "Our DFT code, r²SCAN relaxation of a supercell's atoms, to compare its spins, 2 runs (96 atoms, 1 k-point): 97 s (3 steps) and 5.0 min (spin-polarised, 6 steps) on 4 vCPUs (Intel Xeon).", "Its runs, timed or not, include those on the perfect crystal, and any on an element, but not those behind its hull of competing phases."]}}